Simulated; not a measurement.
{"formula": "Zr2B", "space_group": "C2/m", "property": "electric field gradients and quadrupole couplings", "method": {"name": "r²SCAN", "program": "dft", "known_error": "In our tests on 74 crystals, 83 quadrupole couplings of various elements lay typically 10% from the measured ones, and within 25% four times in five, though small ones can be far off."}, "notes": ["The gradients are for atoms at rest. Vzz is the tensor's principal value of largest size. A coupling is the size of eQVzz/h, for the isotope's tabulated quadrupole moment Q (Stone, IAEA, INDC(NDS)-0833, 2021). A site's number counts its element's sites in the structure's order."], "caution": "Some of these results are doubtful; see the notes after them.", "values": {"sites": {"Zr1": {"Vzz_1e21_V_per_m2": 9.11, "asymmetry": 0.22, "isotope": "91Zr", "quadrupole_coupling_size_MHz": 38.8, "highest_NQR_line_MHz": 11.5}, "Zr2": {"Vzz_1e21_V_per_m2": -3.7, "asymmetry": 0.86, "isotope": "91Zr", "quadrupole_coupling_size_MHz": 15.8, "highest_NQR_line_MHz": 4.26}, "B": {"Vzz_1e21_V_per_m2": 0.43, "asymmetry": 0.1, "Vzz_axis": "at 82° to its shortest bond (to B)", "isotope": "11B", "quadrupole_coupling_size_MHz": 0.419, "highest_NQR_line_MHz": 0.21}}}, "structure": {"cell": {"a": 10.506, "b": 3.442, "c": 7.431, "beta": 130.24}, "sites": [["Zr", "4i", 0.077, 0, 0.3705], ["Zr", "4i", 0.3217, 0, 0.9183], ["B", "4i", 0.4002, 0, 0.3575]], "relaxed_in": "r²SCAN", "starting_structure": "a calculated one from the Alexandria database"}, "ground_state": {"method": "r²SCAN", "program": "dft", "energy_above_hull_meV_per_atom": 88, "magnetic_order": "none"}, "notes_on_the_results": {"notes": ["By Löwdin's projections, B's p orbital along the axis of Vzz holds 0.92 electrons, and the two across it 0.90 each on average. These counts move charge from anions to cations, so they compare only between sites with like neighbours, and to about 0.03 electron. In our tests an imbalance of under 0.2 electron followed the gradient poorly.", "At Zr1 and Zr2, a coarser mesh of k-points may change the gradient by up to a quarter, or by 0.04 × 10²¹ V/m² where it is small.", "Where the asymmetry is near 1, Vzz's sign and axis say little.", "The remaining notes are on the crystal's structure and ground state.", "Another structure of this formula, one from Alexandria in space group R-3m, lies 57 meV per atom below the crystal."]}, "run_times": {"this_property": ["r²SCAN single point with electric field gradients, 2 runs (6 atoms): 7 s (1,944 k-points) and 11 s (3,630 k-points) on 16 vCPUs (AMD EPYC).", "r²SCAN single point (6 atoms, 882 k-points): 11 s on 4 vCPUs (AMD EPYC).", "Together these used 5.5 vCPU-minutes."]}}